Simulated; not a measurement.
{"formula": "Nb3VC2P2", "space_group": "P3m1", "property": "Bader charges", "method": {"name": "r²SCAN, with Bader's analysis of the density", "program": "our DFT code", "known_error": "In our tests on over 100 crystals, our DFT code's and VASP's mean charges of an element differed by 0.01 e in the median, and by about 0.3 e at most, in perchlorates, where our DFT code's match a calculation with all the electrons."}, "notes": ["Sites are numbered by element in the order of the structure's list, and are given only where an element's atoms differ by 0.05 e or more.", "A Bader charge is not an oxidation state: in a salt it's usually smaller, and in an alloy it also counts how the atoms share the space.", "Our own script averages the atoms' charges, and gives any maximum of the density on a bond between two like atoms of a non-metal or metalloid to those atoms.", "Electrons between the atoms, as in an electride, count as an atom's unless the density has a maximum there."], "values": {"mean_charges_e": {"Nb": 1.55, "V": 1.39, "C": -1.81, "P": -1.21}, "charges_of_unlike_sites_e": {"C1": -1.85, "C2": -1.78, "P1": -1.17, "P2": -1.25}, "mean_basin_volumes_Å3": {"Nb": 11.9, "V": 8.7, "C": 11.6, "P": 18.2}}, "structure": {"cell": {"a": 3.254, "c": 11.351}, "sites": [["Nb", "1a", 0, 0, 0], ["Nb", "1a", 0, 0, 0.3082], ["Nb", "1b", "1/3", "2/3", 0.5149], ["V", "1b", "1/3", "2/3", 0.8088], ["C", "1c", "2/3", "1/3", 0.4113], ["C", "1c", "2/3", "1/3", 0.8952], ["P", "1a", 0, 0, 0.6692], ["P", "1b", "1/3", "2/3", 0.1537]], "relaxed_in": "r²SCAN", "starting_structure": "a calculated one from the Open Quantum Materials Database"}, "ground_state": {"method": "r²SCAN", "program": "our DFT code", "energy_above_hull_meV_per_atom": 51, "magnetic_order": "none"}, "run_times": {"this_property": ["Our DFT code, r²SCAN single point with Bader charges (8 atoms, 900 k-points): 33 s on 4 vCPUs (AMD EPYC)."]}}